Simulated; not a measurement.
{"formula": "ThPaSbN2", "space_group": "I4mm", "property": "band gap", "method": {"name": "HSE06, without phonons or spin–orbit coupling, but for the values that name the coupling", "program": "dft", "known_error": "In our three tests on gaps that end in an empty f level, HSE06 without spin–orbit coupling lay 0 to 1.1 eV above the measured optical gap."}, "notes": ["The change that spin–orbit coupling makes to the gap is from HSE06 made self-consistent with it.", "Coordinates of k are in the reciprocal axes of the conventional cell.", "The remaining notes are on the crystal's structure and ground state.", "Few compounds of Pa have been made, so a missing competing phase is likelier than usual.", "The ground state's two gaps alone don't show whether spin–orbit coupling has inverted the bands."], "caution": "Some of these results are doubtful; see the notes after them.", "structure": {"cell": {"a": 3.99, "c": 12.734}, "sites": [["Th", "2a", 0, 0, 0], ["Pa", "2a", 0, 0, 0.3161], ["Sb", "2a", 0, 0, 0.6606], ["N", "4b", 0, 0.5, 0.3984]], "relaxed_in": "r²SCAN", "starting_structure": "a calculated one from the Alexandria database"}, "values": {"band_gap_eV": 0.63, "gap_type": "indirect, but nearly direct", "valence_top_at": "Γ", "conduction_bottom_at": "zone-boundary point k = (0, 0, 1)", "least_direct_gap_eV": 0.66, "least_direct_gap_at": "Γ", "band_gap_with_spin_orbit_eV": 0.35, "least_direct_gap_with_spin_orbit_eV": 0.38}, "ground_state": {"method": "r²SCAN", "program": "dft", "energy_above_hull_meV_per_atom": 0, "band_gap_eV": 0.43, "band_gap_with_spin_orbit_eV": 0.2, "magnetic_order": "none"}, "notes_on_the_results": {"notes": ["In so narrow a gap the coupling may have inverted the bands, which this calculation doesn't check."]}, "run_times": {"this_property": ["HSE06 single point with band energies (5 atoms, 147 k-points, bands at 3 k-points): 66 s on 16 vCPUs (Intel Xeon).", "HSE06 single point (5 atoms, 147 k-points): 22 s on 16 vCPUs (Intel Xeon).", "HSE06+SOC single point with band energies, 3 runs (5 atoms, 147 k-points): from 6.3 min (bands at 3 k-points) to 15 min (bands at 14 k-points) on 16 vCPUs, summing to 34 min.", "Together these used 9.6 vCPU-hours."]}}